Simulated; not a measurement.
{"material": "amorphous Sb₂₇As₂₀Te₅₃", "nominal_atomic_percent": {"As": 20.0, "Sb": 27.0, "Te": 53.0}, "how_its_cells_were_made": "A learned potential (a NEP) cooled 6 melts of about 100 atoms (starting temperature 1200 K) at 0.7 to 2.1 K/ps, under 0.3 GPa, and another, PET-MAD, annealed them. VASP, in r²SCAN+rVV10 without spin, then relaxed each glass's atoms and volume at 0 K. The melts were cooled under a load, which was chosen to bring six trial glasses near their measured densities. So fast a quench leaves more disorder than a real glass has, and the composition may really crystallise or unmix.", "cell": "Number 1 of 6. One cell's values scatter about the glass's.", "atoms_in_the_cell": {"As": 20, "Sb": 26, "Te": 52}, "structure": {"method": "A learned potential's quench, last relaxed in r²SCAN+rVV10 by our DFT code.", "cubic_cell_side_angstrom": 14.865, "positions_angstrom": {"As": [[14.43, 12.38, 4.77], [13.9, 9.58, 0.28], [13.85, 6.46, 2.24], [14.25, 4.05, 1.69], [4.21, 0.25, 0.35], [11.99, 2.07, 7.08], [7.69, 12.52, 5.41], [2.34, 6.05, 11.05], [11.9, 5.79, 11.42], [9.78, 6.97, 9.2], [7.21, 14.81, 6.21], [9.23, 13.24, 3.53], [12.6, 10.84, 2.05], [10.64, 4.67, 9.64], [13.76, 10.07, 4.13], [10.97, 9.08, 2.77], [5.53, 12.33, 4.23], [5.65, 4.27, 10.04], [3.97, 7.7, 11.9], [7.94, 6.49, 7.66]], "Sb": [[5.35, 12.97, 8.51], [12.36, 3.15, 3.45], [4.18, 12.03, 12.28], [4.95, 4.5, 2.52], [3.45, 2.74, 6.91], [3.02, 1.26, 10.67], [9.96, 5.63, 13.24], [11.06, 12.75, 11.35], [4.44, 8.57, 0.2], [2.23, 1.97, 14.63], [0.69, 5.98, 6.5], [9.35, 4.28, 4.73], [8.82, 9.63, 14.29], [12.79, 8.85, 11.43], [9.44, 1.35, 9.99], [4.94, 8.16, 9.35], [1.59, 6.97, 2.79], [7.95, 13.66, 13.87], [0.08, 11.64, 13.71], [8.45, 1.96, 1.81], [4.28, 11.31, 6.39], [0.65, 13.52, 1.94], [5.24, 0.17, 4.34], [6.89, 6.73, 2.61], [13.95, 4.2, 12.15], [13.21, 0.31, 8.76]], "Te": [[12.63, 10.84, 8.12], [10.97, 13.5, 8.32], [5.45, 1.73, 9.24], [1.35, 1.33, 2.35], [5.99, 11.11, 14.4], [13.25, 6.28, 4.78], [8.3, 13.73, 10.84], [0.11, 12.04, 7.33], [13.37, 8.08, 8.79], [5.33, 0.09, 12.87], [2.81, 13.38, 9.69], [0.56, 6.46, 13.04], [10.2, 10.1, 10.87], [11.3, 10.42, 5.09], [1.32, 9.57, 1.62], [6.2, 10.95, 10.41], [1.3, 2.58, 8.77], [9.63, 1.35, 14.07], [6.81, 7.02, 14.69], [3.91, 4.19, 12.13], [8.6, 10.05, 2.25], [0.65, 0.47, 12.78], [8.25, 9.98, 8.11], [8.17, 6.85, 11.31], [2.8, 12.73, 0.22], [10.47, 12.14, 14.33], [2.28, 9.09, 8.74], [12.67, 4.44, 8.03], [3.0, 5.62, 0.72], [11.16, 7.92, 14.52], [5.99, 2.95, 0.41], [12.03, 1.37, 11.16], [2.17, 4.36, 4.78], [2.91, 0.15, 5.99], [6.23, 9.25, 6.35], [12.56, 3.68, 14.56], [9.43, 4.91, 1.99], [11.46, 0.79, 2.15], [7.29, 14.05, 1.9], [8.21, 2.82, 12.12], [13.52, 14.1, 14.32], [4.69, 8.67, 2.98], [13.97, 1.83, 5.38], [2.03, 8.42, 6.04], [9.48, 6.96, 5.58], [8.04, 3.82, 7.75], [2.08, 12.22, 4.08], [2.29, 9.74, 12.05], [9.42, 0.64, 4.87], [13.97, 11.53, 10.99], [6.53, 3.8, 5.34], [4.18, 5.57, 8.27]]}}, "density": {"method": "The volume that VASP's r²SCAN+rVV10 gave after the learned potential's quench.", "known_error": "It was about 4% under the measured density in 32 chalcogenide glasses and films.", "g_per_cm3": 5.71}, "thermal_conductivity": {"method": "Calculated by the harmonic theory of Allen and Feldman, in r²SCAN+rVV10 without spin, by our plane-wave PAW DFT code. That relaxed the cell's atoms again at its volume, to 0.003 eV/Å, and found its force constants by perturbation theory, at 300 eV and Γ. They were interpolated to 4×4×4 wavevectors. The long-ranged forces of the Born charges are left out in this cell, where the filled and empty levels at that k-point, which may be a defect's, lie within 0.5 eV, and the levels there are smeared by 0.05 eV. A mode's diffusivity sums its couplings to the others by the heat flux, and we gave that sum's delta function a Gaussian's standard deviation of 0.28 meV, which is four spacings of the lower half of the modes. The modes have Bose–Einstein statistics, and the structure is frozen at every temperature. Anharmonicity, the long free paths of sound waves, any electrons' heat and a film's interfaces are left out.", "known_error": "It usually reads low, and it failed its check on changes. For about 35 chalcogenide glasses and films at room temperature, it gave a median of about 0.75 of the measured value, and 0.6 to 1.15 for eight in ten. Most bulk selenides read about 0.7, as did Ge₂Sb₂Te₅, the best-measured film, while one laboratory's films and two Te-rich glasses mostly read high. It followed the changes among bulk Ge–Ga–Se glasses, but among like tellurides it did worse than assuming none. Other temperatures are unchecked, and many such glasses soften or crystallise below 600 K.", "at_300_k_w_per_m_k": 0.148, "along_x_y_and_z_at_300_k_w_per_m_k": [0.127, 0.152, 0.164], "by_temperature_w_per_m_k": {"100 K": 0.14, "150 K": 0.145, "200 K": 0.146, "250 K": 0.147, "300 K": 0.148, "400 K": 0.148, "500 K": 0.149, "600 K": 0.149}}, "notes_on_the_results": {"remarks": ["1 of the 6 melts showed Bragg peaks at first, and ended amorphous only when cooled again, faster."]}, "run_times": ["r²SCAN+rVV10 relaxation, perturbation theory and Allen–Feldman sums in our DFT code (98 atoms): 949 s on 16 vCPUs (AMD EPYC)."]}